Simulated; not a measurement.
{"formula": "Mg2Te3", "space_group": "C2/c", "property": "lattice thermal conductivity", "of": {"temperature_K": 300}, "method": {"name": "the phonons' Boltzmann equation with three-phonon, four-phonon and isotope scattering, and wave-like tunnelling between branches, on forces from r²SCAN+rVV10", "program": "The DFT code, phono3py 4.13 and FourPhonon 1.3, with our own scripts for the force constants", "known_error": "In our test of r²SCAN near 300 K on 44 crystals that are bonded in three dimensions, it lay typically 13% above single crystals' measured values and 50% above polycrystals', and one in ten was off by a factor of 2."}, "notes": ["The conductivity is a mean over directions, for the perfect lattice as it is at 0 K, whether or not that survives to this temperature.", "The force constants were fitted to the forces in 142 randomly displaced supercells, with Born charges found by perturbation theory with r²SCAN.", "The strongest bonds set the cubic forces' share, which says little of a loosely held atom.", "The carriers' medians are weighted by the heat that each mode carries, and that of the free path needn't be the product of the other two. These medians follow whichever modes still carry the heat, so more scattering can raise them.", "The carriers' speed along a direction is only its part that way, and the figures that name no direction are of the mean.", "Branches are counted from the lowest at each wavevector.", "The phonons' mesh has 990 wavevectors, and a listed mode's share of the heat is that of all its equivalent wavevectors together. The modes nearest Γ also stand for the longer waves that the mesh misses, so their shares, and those of the lowest frequencies, depend on the mesh.", "Tunnelling between branches is in the conductivity, and is left out of the shares of the heat and of the medians.", "An element's sites are numbered in the order in which the structure lists them.", "Wavevectors q are in the reciprocal axes of the conventional cell.", "The values leave out spin–orbit coupling.", "The remaining notes are on the crystal's structure and ground state.", "The gap in r²SCAN+rVV10 is typically 20 to 30% too narrow, by our tests."], "values": {"conductivity_W_per_m_K": 1.4, "conductivity_by_axis_W_per_m_K": {"a": 0.92, "b": 1.2, "c": 2.0}, "isotopically_pure_conductivity_W_per_m_K": 1.4, "conductivity_in_100_nm_grains_W_per_m_K": 1.1, "conductivity_by_axis_within_one_100_nm_grain_W_per_m_K": {"a": 0.76, "b": 0.97, "c": 1.5}, "frequency_below_which_heat_is_carried_in_100_nm_grains_cm-1": {"50%": 42, "90%": 106}, "percent_of_heat_by_the_lowest_three_branches_in_100_nm_grains": 57, "lattice_thermal_diffusivity_mm2_per_s": 1.0, "isochoric_heat_capacity_MJ_per_m3_K": 1.38, "heat_carriers": {"median_free_path_nm": 16, "median_speed_km_per_s": 1.8, "median_lifetime_ps": 8.3, "percent_of_heat_capacity_that_carries_half_the_heat": 1.2}, "heat_carriers_along_the_best_direction": {"median_speed_km_per_s": 1.6, "median_lifetime_ps": 9.9, "percent_of_heat_capacity_that_carries_half_the_heat": 0.61}, "heat_carriers_along_the_worst_direction": {"median_speed_km_per_s": 0.94, "median_lifetime_ps": 5.9, "percent_of_heat_capacity_that_carries_half_the_heat": 1.5}, "frequency_below_which_heat_is_carried_cm-1": {"50%": 35, "90%": 96}, "percent_of_heat_by_frequency_cm-1": {"0 to 20": 25, "20 to 40": 32, "40 to 60": 18, "60 to 80": 8, "80 to 100": 8, "100 to 120": 4, "120 to 140": 0, "over 140": 5}, "percent_of_heat_by_branch": {"1": 18, "2": 21, "3": 27, "4": 5, "5": 3, "6": 2, "7 to 30": 23}, "modes_that_carry_the_most_heat": [{"branch": 3, "at": "q = (0, 1/11, 0)", "equivalent_wavevectors": 2, "frequency_cm-1": 20, "speed_km_per_s": 3.9, "lifetime_ps": 41, "percent_of_heat": 2.6}, {"branch": 3, "at": "q = (0, 0, 1/9)", "equivalent_wavevectors": 2, "frequency_cm-1": 20, "speed_km_per_s": 4.1, "lifetime_ps": 40, "percent_of_heat": 2.6}, {"branch": 3, "at": "q = (1/5, 0, −1/9)", "equivalent_wavevectors": 2, "frequency_cm-1": 22, "speed_km_per_s": 3.6, "lifetime_ps": 43, "percent_of_heat": 2.5}, {"branch": 3, "at": "q = (0, 1/11, 1/9)", "equivalent_wavevectors": 4, "frequency_cm-1": 28, "speed_km_per_s": 3.9, "lifetime_ps": 20, "percent_of_heat": 2.1}, {"branch": 1, "at": "q = (0, 0, 1/9)", "equivalent_wavevectors": 2, "frequency_cm-1": 10, "speed_km_per_s": 2.1, "lifetime_ps": 130, "percent_of_heat": 2.1}, {"branch": 3, "at": "q = (1/5, 0, 0)", "equivalent_wavevectors": 2, "frequency_cm-1": 14, "speed_km_per_s": 3.3, "lifetime_ps": 33, "percent_of_heat": 1.7}, {"branch": 2, "at": "q = (0, 0, 1/9)", "equivalent_wavevectors": 2, "frequency_cm-1": 11, "speed_km_per_s": 2.5, "lifetime_ps": 74, "percent_of_heat": 1.7}, {"branch": 2, "at": "q = (1/5, 1/11, −1/9)", "equivalent_wavevectors": 4, "frequency_cm-1": 19, "speed_km_per_s": 2.1, "lifetime_ps": 44, "percent_of_heat": 1.5}], "heat_capacity_weighted_anharmonic_linewidth_percent_of_frequency": 3.2, "cubic_forces_at_classical_thermal_displacements_percent_of_harmonic": 22, "four_phonon_percent_of_heat_carrying_phonons_scattering": 9, "tunnelling_percent_of_conductivity": 10}, "structure": {"cell": {"a": 11.907, "b": 6.109, "c": 8.158, "beta": 103.43}, "sites": [["Mg", "8f", 0.12, 0.1897, 0.1001], ["Te", "4e", 0, 0.8727, 0.25], ["Te", "8f", 0.1818, 0.4246, 0.4144]], "relaxed_in": "r²SCAN+rVV10", "starting_structure": "a calculated one from the Open Quantum Materials Database"}, "ground_state": {"method": "r²SCAN+rVV10", "program": "dft", "energy_above_hull_meV_per_atom": 84, "magnetic_order": "none"}, "notes_on_the_results": {"notes": ["The conductivity would be 9% higher without four-phonon scattering, and 1% lower in the relaxation-time approximation.", "Our own correction for the longest sound waves, which phono3py's mesh samples poorly, gives 11% of the conductivity.", "The grains' walls are taken to scatter every phonon. The conductivity in grains includes 0.14 W/(m K) of tunnelling, which was calculated again with the walls' scattering added to the modes' widths. The values by axis within one grain include tunnelling.", "Tunnelling isn't calculated again for the mean values without four-phonon scattering and with one isotope of each element, but is held at 0.14 W/(m K).", "By the fitted force constants, the lowest optical mode at Γ is 52 cm⁻¹, with 89% of its kinetic energy on Te (81% on Te2) and 11% on Mg; and the lowest mode of the waves that double the cell, at the zone-boundary point q = (1, 0, 0), is 22 cm⁻¹, moving the atoms mostly along a, with 89% of its kinetic energy on Te (65% on Te2 and 24% on Te1) and 11% on Mg. Under 40 cm⁻¹ the fit can be off by tens of cm⁻¹, and can hide a weak instability. A mode can be low because its atoms are heavy, so these shares needn't show which atom is held most loosely.", "A separate calculation of its harmonic spectrum, by frozen waves, found no imaginary mode at its own wavevectors."]}, "run_times": {"this_property": ["Drawing of randomly displaced supercells: 1 s on 4 vCPUs (AMD EPYC).", "r²SCAN+rVV10 single point, 138 runs: from 5 s (30 atoms, 2×2×2 k-mesh) to 68 s (50 atoms, 9 k-points) on 16 vCPUs, summing to 37 min.", "r²SCAN+rVV10 single point, 8 runs (30 atoms, 6 k-points): 30 to 42 s each on 4 vCPUs (Intel Xeon), summing to 4.5 min.", "r²SCAN DFPT permittivity and Born charges with their ground state (10 atoms, 60 k-points, further k-points of its own for the field's response): 49 s on 16 vCPUs (Intel Xeon).", "phono3py and FourPhonon, phonon Boltzmann transport with three-phonon scattering and randomly sampled four-phonon processes, after a fit of force constants to given forces (10 atoms, 990 three-phonon q-points): 5.5 min on 16 vCPUs (Intel Xeon).", "Together these used 12 vCPU-hours."]}}